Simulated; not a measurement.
{"formula": "La2AuAlTe5", "space_group": "Cmc2_1", "property": "Mössbauer parameters", "of": {"nucleus": "197Au"}, "method": {"name": "r²SCAN+rVV10", "program": "dft", "known_error": "Those of linear gold(I) were 11 to 38% too small, and those of square-planar gold(III) up to 1.9 mm/s off, most of all where the measured one is near zero."}, "notes": ["Spin–orbit coupling is left out, which can move the gradients at and beside Au and Te. In our tests it moved some heavy elements' by next to nothing, and Bi's in Bi₂Se₃ by over half.", "The remaining notes are on the crystal's structure and ground state.", "Without spin–orbit coupling, a narrow gap in r²SCAN+rVV10 of a compound of Sb, Te, Hg or Tl can be too wide as well as too narrow.", "With spin–orbit coupling a gap in r²SCAN+rVV10 is usually too narrow, so it needn't be nearer the real one than the gap without."], "structure": {"cell": {"a": 4.456, "b": 19.404, "c": 12.723}, "sites": [["La", "4a", 0, 0.1165, 0], ["La", "4a", 0, 0.1221, 0.3806], ["Au", "4a", 0, 0.2587, 0.5611], ["Al", "4a", 0, 0.4108, 0.2121], ["Te", "4a", 0, 0.0397, 0.6193], ["Te", "4a", 0, 0.3031, 0.341], ["Te", "4a", 0, 0.3165, 0.0425], ["Te", "4a", 0, 0.3671, 0.689], ["Te", "4a", 0, 0.492, 0.3893]], "relaxed_in": "r²SCAN+rVV10", "starting_structure": "a calculated one from the Alexandria database"}, "values": {"sites": {"Au": {"isomer_shift_mm_per_s": null, "quadrupole_splitting_mm_per_s": 2.41, "Vzz_1e21_V_per_m2": 22.6, "asymmetry": 0.2, "Vzz_axis": "at 84° to its shortest bond (to Te)"}}}, "ground_state": {"method": "r²SCAN+rVV10", "program": "dft", "energy_above_hull_meV_per_atom": 59, "magnetic_order": "none"}, "notes_on_the_results": {"notes": ["The parameters are for atoms at rest. Velocities are for the γ ray of 77.3 keV. The splitting has the sign of eQVzz, for the ground level's tabulated quadrupole moment Q of +547 mb (Stone, IAEA, INDC(NDS)-0833, 2021).", "At Au the isomer shift comes out as +1.05 mm/s.", "By Löwdin's projections in the DFT code, Au's d orbitals hold 9.71 electrons, and dxy + dx²−y² − (dxz + dyz)/2 − dz² is −0.07, with z along the axis of Vzz. These counts move charge from anions to cations, so they compare only between sites with like neighbours, and to about 0.03 electron. A positive imbalance makes Vzz more positive, but uneven p orbitals, which aren't counted, often outweigh it.", "The isomer shift is against a source in Pt, from the density at the nucleus by a straight line that is fitted to the measured shifts of 12 sites. It misses those by nearly a fifth of their range, so the shift isn't given as a value."]}, "run_times": {"this_property": ["r²SCAN+rVV10 single point with electric field gradients (18 atoms, 80 k-points): 2.3 min on 4 vCPUs (Intel Xeon).", "r²SCAN+rVV10 single point (18 atoms, 80 k-points): 41 s on 16 vCPUs (AMD EPYC).", "Together these used 20 vCPU-minutes."]}}